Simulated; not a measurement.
{"material": "amorphous SiO₂/largely crystalline HfO₂ with an oxide layer of 75% Rb and 25% U", "family": "dipole layers between amorphous silica and largely crystalline hafnia", "design": {"dopant": "Rb", "codopant": "U", "share": 25}, "added_cations_1e14_per_cm2": {"Rb": 5.44, "U": 1.81}, "method": "Learned potentials made this structure. NEP89 quenched the two films, and PET-MAD relaxed them, and then, with every mass set to 25 u, melted the middle of the stack at 5000 K, held it at 3200 K for 4.5 ps, cooled it to 1400 K in 9 ps and then to 100 K, and relaxed it. r²SCAN at 500 eV (PAW, Γ point, dipole correction) then relaxed it for up to 12 steps, towards 0.12 eV/Å. Atoms tagged 0 stayed where the potentials put them, and those tagged 2 moved as one body. The undoped stacks' and crystalline oxides' values were calculated beforehand in the DFT code, with the same PAW files. A threshold shift is the vacuum step of a blank, which is the same stack with a layer of HfO₂, less this stack's.", "check_against_measurements": "This method missed its check: for six elements, differences between mean shifts were 0.32 V off, where 0.25 was allowed and predicting no change gives 0.44. That supports a large change's direction, and not its size. The other quantities are unchecked. No measured shift was compared for Rb. No measured shift was compared for U.", "limits": "There is no silicon channel, gate metal or fixed charge, and the layer was put at the interface by hand. The potentials have no explicit long-range electrostatics. PET-MAD's energies favour large dipoles more than r²SCAN's do, so it probably exaggerates differences between layers. The slab's free faces can set its gap. The melt's height is fixed by an assumed volume for each oxide, which the added thickness mostly repeats.", "note": "This is one small glass. Its step scatters from glass to glass by 0.6 to 1.2 V, depending on the layer, so only the mean of many is a prediction. A state's shares are as the DFT code divides it among the atoms, and another division would give other shares.", "zero_of_the_shifts": "The blank only adds HfO₂ to HfO₂, which should shift nothing, yet its vacuum step lies 0.26 ± 0.05 V from that of the stack with no layer, for an unknown cause. So the zero of these shifts is unsure by about that much, and those from the blank were mostly more negative than the measured ones.", "threshold_shift_of_all_cells_V": {"mean": -1.321, "standard_error": 0.109, "cells": 113, "mean_from_the_stack_with_no_layer": -1.048}, "r2SCAN": {"vacuum_step_hafnia_less_silica_eV": 0.212, "slab_gap_eV": 1.373, "highest_filled_state_shares": {"O": 0.91, "Si": 0.0, "Hf": 0.06, "Rb": 0.03, "U": 0.0}, "lowest_empty_state_shares": {"O": 0.08, "Si": 0.0, "Hf": 0.0, "Rb": 0.0, "U": 0.91}, "threshold_shift_V": -1.181, "largest_force_left_eV_per_angstrom": 0.114, "dopants": {"Rb": {"effective_coordination_number": 5.43, "oxygen_bond_angstrom": 2.912, "share_of_its_oxygens_on_Si": 0.46, "share_of_its_oxygens_on_Hf": 0.42}, "U": {"effective_coordination_number": 4.8, "oxygen_bond_angstrom": 2.032, "share_of_its_oxygens_on_Si": 0.17, "share_of_its_oxygens_on_Hf": 0.58}}, "Si_O_Si_bridges": 46, "oxygens_on_one_Si": 4, "O_O_bonds": 0}, "structure_from_the_learned_potentials": {"cell_angstrom": [10.5, 10.5, 30.0], "elements": "O O O Si O O Si O O Si Si Si O O Si Si O Si O Si O Si Si Si O O Si O Si O O O Si Si O O Si O O Si O O Si O O O O O O O O O O Si O Si Si O O Si O O O O O O O O Si O O O O Hf Hf O O O O O O O O Hf Hf O O Hf O O O Hf O O O O Hf Hf O O O O Hf O Hf O O O Hf O Hf Hf O O O O O Hf Hf Hf O O O Hf Hf O O Hf O Hf O O O Hf O Hf O O O O Hf O Hf O Rb O O Rb Rb O U U O O O Rb O O Rb O Rb", "tags": "01101111001111000100001000001101110101111011110100001100111001111000101021211221222121121211111111222211122221221211122112212211122222112112221111111111111111111", "positions_angstrom": [[9.99, 1.163, 5.494], [6.713, 1.052, 11.043], [3.97, 7.899, 13.786], [6.334, 0.602, 7.283], [10.159, 8.165, 9.448], [7.503, 5.208, 12.558], [8.214, 3.855, 11.976], [2.327, 0.647, 11.865], [8.33, 4.993, 7.986], [7.31, 4.896, 9.25], [0.019, 1.754, 9.389], [4.321, 8.536, 10.035], [8.885, 7.413, 11.721], [0.641, 2.8, 10.451], [10.016, 8.405, 7.874], [2.273, 7.023, 7.104], [2.165, 5.665, 6.205], [7.444, 6.607, 11.701], [5.89, 4.426, 8.57], [10.462, 2.546, 6.283], [2.137, 4.033, 8.275], [7.879, 7.685, 6.06], [3.396, 4.348, 12.003], [8.198, 4.75, 6.369], [9.816, 9.944, 7.373], [5.176, 10.099, 6.731], [4.969, 8.501, 6.953], [7.59, 0.715, 6.265], [3.33, 1.444, 12.908], [7.151, 6.272, 10.116], [8.616, 7.689, 7.498], [3.929, 2.862, 12.296], [0.629, 4.155, 11.324], [9.672, 8.591, 10.916], [2.608, 6.528, 8.628], [7.803, 3.82, 10.386], [9.007, 10.452, 6.048], [1.812, 4.293, 12.444], [3.445, 4.664, 10.42], [7.786, 0.477, 9.981], [6.932, 10.076, 13.178], [3.49, 7.952, 6.509], [4.582, 7.077, 12.598], [0.575, 9.188, 11.558], [8.955, 1.532, 9.726], [4.702, 0.567, 12.855], [8.546, 9.016, 5.296], [9.775, 4.271, 12.133], [6.987, 0.029, 8.648], [0.841, 7.789, 7.153], [8.214, 6.169, 5.526], [1.482, 3.083, 5.922], [4.043, 7.291, 11.041], [5.9, 10.482, 11.986], [6.249, 7.796, 6.215], [5.566, 3.624, 7.171], [2.295, 5.168, 9.406], [6.215, 7.328, 12.438], [0.891, 0.412, 9.608], [2.477, 4.132, 6.69], [10.492, 2.224, 7.865], [7.904, 2.589, 12.905], [5.387, 9.439, 10.867], [2.885, 9.329, 9.97], [4.278, 5.426, 12.83], [5.664, 2.043, 7.483], [4.088, 3.887, 6.542], [4.992, 8.235, 8.542], [1.714, 10.135, 10.766], [6.736, 4.058, 6.122], [0.913, 5.346, 10.251], [9.41, 3.754, 5.939], [3.511, 0.439, 22.69], [8.966, 0.531, 20.607], [2.098, 5.696, 23.175], [5.092, 0.337, 18.861], [4.874, 9.16, 20.701], [8.719, 2.197, 24.654], [8.721, 9.193, 24.655], [2.361, 5.694, 20.899], [0.983, 0.446, 22.889], [6.234, 3.947, 22.89], [0.662, 9.197, 24.701], [6.312, 5.731, 19.545], [10.015, 0.445, 24.282], [10.174, 2.194, 20.998], [2.35, 9.184, 21.009], [2.1, 9.196, 23.175], [2.22, 0.437, 19.056], [8.72, 5.697, 24.657], [10.115, 9.296, 20.547], [8.986, 3.941, 20.571], [7.589, 2.201, 20.987], [7.669, 0.502, 19.021], [7.592, 5.661, 21.114], [2.42, 7.609, 18.913], [3.679, 7.482, 20.504], [8.887, 10.479, 17.299], [8.763, 7.44, 22.697], [3.469, 9.193, 24.648], [8.763, 0.441, 22.698], [0.661, 2.197, 24.702], [1.007, 9.107, 19.055], [10.423, 1.413, 13.404], [1.027, 5.564, 19.012], [6.235, 0.448, 22.889], [3.51, 3.943, 22.691], [0.982, 3.946, 22.887], [4.763, 7.446, 24.276], [10.086, 5.623, 20.769], [7.351, 9.197, 23.182], [2.098, 2.197, 23.174], [7.597, 9.239, 20.967], [5.909, 2.196, 24.703], [4.865, 5.742, 20.915], [7.338, 9.222, 17.317], [10.106, 0.868, 18.809], [4.762, 0.445, 24.275], [10.015, 3.945, 24.281], [1.052, 2.206, 19.509], [2.401, 2.171, 21.068], [0.984, 7.445, 22.888], [6.236, 7.447, 22.891], [3.66, 4.022, 20.55], [4.763, 3.945, 24.276], [5.91, 5.695, 24.704], [5.171, 7.381, 18.904], [6.434, 9.091, 19.223], [6.368, 2.246, 17.166], [7.35, 2.197, 23.181], [3.468, 2.194, 24.645], [3.47, 5.697, 24.646], [0.663, 5.695, 24.701], [10.015, 7.445, 24.28], [10.329, 3.806, 18.99], [9.086, 7.4, 20.578], [3.512, 7.441, 22.69], [2.347, 3.78, 19.047], [10.398, 7.332, 19.025], [8.76, 3.944, 22.698], [7.35, 5.696, 23.183], [5.909, 9.198, 24.702], [3.68, 0.331, 20.5], [7.66, 7.3, 19.162], [5.16, 10.267, 15.659], [8.558, 9.78, 10.801], [4.881, 2.196, 20.614], [5.806, 3.436, 14.562], [3.525, 6.677, 16.503], [9.38, 9.36, 14.074], [8.785, 0.565, 13.551], [6.188, 2.258, 19.016], [2.861, 1.558, 14.398], [8.649, 1.039, 15.66], [1.103, 5.609, 17.116], [0.877, 3.361, 15.369], [7.554, 4.07, 19.077], [0.038, 9.352, 17.25], [1.606, 9.431, 14.396], [5.021, 4.159, 18.922], [9.182, 6.951, 16.541]]}, "structure_after_r2SCAN": {"cell_angstrom": [10.5, 10.5, 30.0], "elements": "O O O Si O O Si O O Si Si Si O O Si Si O Si O Si O Si Si Si O O Si O Si O O O Si Si O O Si O O Si O O Si O O O O O O O O O O Si O Si Si O O Si O O O O O O O O Si O O O O Hf Hf O O O O O O O O Hf Hf O O Hf O O O Hf O O O O Hf Hf O O O O Hf O Hf O O O Hf O Hf Hf O O O O O Hf Hf Hf O O O Hf Hf O O Hf O Hf O O O Hf O Hf O O O O Hf O Hf O Rb O O Rb Rb O U U O O O Rb O O Rb O Rb", "tags": "01101111001111000100001000001101110101111011110100001100111001111000101021211221222121121211111111222211122221221211122112212211122222112112221111111111111111111", "positions_angstrom": [[9.99, 1.163, 5.494], [6.741, 1.016, 11.048], [3.904, 7.888, 13.668], [6.334, 0.602, 7.283], [10.157, 8.129, 9.435], [7.507, 5.214, 12.536], [8.222, 3.869, 11.956], [2.386, 0.603, 11.761], [8.33, 4.993, 7.986], [7.31, 4.896, 9.25], [0.023, 1.748, 9.388], [4.299, 8.522, 10.007], [8.888, 7.382, 11.699], [0.646, 2.803, 10.431], [10.016, 8.405, 7.874], [2.273, 7.023, 7.104], [2.165, 5.665, 6.205], [7.436, 6.605, 11.68], [5.89, 4.426, 8.57], [10.462, 2.546, 6.283], [2.137, 4.033, 8.275], [7.879, 7.685, 6.06], [3.399, 4.32, 11.971], [8.198, 4.75, 6.369], [9.816, 9.944, 7.373], [5.176, 10.099, 6.731], [4.969, 8.501, 6.953], [7.59, 0.715, 6.265], [3.311, 1.422, 12.845], [7.139, 6.275, 10.098], [8.616, 7.689, 7.498], [3.922, 2.83, 12.218], [0.632, 4.148, 11.32], [9.695, 8.552, 10.912], [2.608, 6.528, 8.628], [7.829, 3.824, 10.363], [9.007, 10.452, 6.048], [1.823, 4.278, 12.423], [3.443, 4.66, 10.395], [7.8, 0.452, 9.972], [6.9, 9.991, 13.126], [3.49, 7.952, 6.509], [4.571, 7.047, 12.532], [0.614, 9.13, 11.512], [8.959, 1.52, 9.727], [4.71, 0.589, 12.841], [8.546, 9.016, 5.296], [9.782, 4.276, 12.13], [6.987, 0.029, 8.648], [0.841, 7.789, 7.153], [8.214, 6.169, 5.526], [1.482, 3.083, 5.922], [4.062, 7.248, 10.971], [5.874, 10.46, 11.968], [6.249, 7.796, 6.215], [5.566, 3.624, 7.171], [2.285, 5.17, 9.404], [6.202, 7.319, 12.408], [0.876, 0.394, 9.58], [2.477, 4.132, 6.69], [10.492, 2.224, 7.865], [7.883, 2.604, 12.856], [5.33, 9.457, 10.835], [2.855, 9.278, 9.886], [4.291, 5.399, 12.788], [5.664, 2.043, 7.483], [4.088, 3.887, 6.542], [4.992, 8.235, 8.542], [1.718, 10.096, 10.713], [6.736, 4.058, 6.122], [0.906, 5.346, 10.247], [9.41, 3.754, 5.939], [3.368, 0.192, 22.129], [8.864, 0.28, 20.081], [1.956, 5.449, 22.614], [4.963, 0.113, 18.333], [4.754, 8.914, 20.135], [8.577, 1.951, 24.093], [8.579, 8.946, 24.094], [2.233, 5.459, 20.327], [0.841, 0.2, 22.328], [6.092, 3.701, 22.329], [0.519, 8.95, 24.14], [6.184, 5.473, 18.981], [9.872, 0.199, 23.72], [10.045, 1.964, 20.47], [2.225, 8.931, 20.437], [1.957, 8.949, 22.614], [2.079, 0.205, 18.519], [8.578, 5.451, 24.096], [9.994, 9.066, 20.018], [8.866, 3.709, 20.021], [7.446, 1.96, 20.41], [7.548, 0.212, 18.517], [7.464, 5.414, 20.542], [2.317, 7.365, 18.35], [3.569, 7.231, 19.948], [8.806, 10.247, 16.817], [8.62, 7.194, 22.136], [3.327, 8.947, 24.087], [8.62, 0.195, 22.137], [0.518, 1.95, 24.141], [0.917, 8.842, 18.561], [10.409, 1.32, 13.005], [0.883, 5.331, 18.498], [6.093, 0.202, 22.328], [3.367, 3.696, 22.13], [0.839, 3.699, 22.326], [4.62, 7.199, 23.715], [9.959, 5.381, 20.217], [7.208, 8.95, 22.621], [1.955, 1.95, 22.613], [7.478, 8.954, 20.414], [5.766, 1.95, 24.142], [4.745, 5.487, 20.35], [7.246, 9.001, 16.771], [9.963, 0.671, 18.288], [4.62, 0.198, 23.714], [9.872, 3.699, 23.72], [0.924, 1.974, 18.976], [2.278, 1.938, 20.506], [0.842, 7.199, 22.327], [6.093, 7.201, 22.33], [3.53, 3.78, 19.99], [4.62, 3.699, 23.714], [5.767, 5.449, 24.142], [5.049, 7.123, 18.338], [6.328, 8.825, 18.681], [6.275, 1.913, 16.683], [7.207, 1.95, 22.62], [3.325, 1.948, 24.084], [3.327, 5.451, 24.085], [0.52, 5.448, 24.14], [9.872, 7.198, 23.719], [10.196, 3.563, 18.435], [8.941, 7.162, 20.029], [3.369, 7.195, 22.129], [2.22, 3.544, 18.485], [10.275, 7.11, 18.503], [8.617, 3.698, 22.137], [7.208, 5.45, 22.622], [5.767, 8.952, 24.141], [3.553, 0.089, 19.952], [7.539, 7.042, 18.589], [4.989, 9.994, 15.441], [8.586, 9.753, 10.775], [4.745, 1.956, 20.093], [5.755, 3.357, 14.493], [3.422, 6.236, 16.018], [9.396, 9.347, 13.819], [8.759, 0.537, 13.274], [6.102, 1.994, 18.536], [2.772, 1.535, 14.302], [8.726, 1.029, 15.328], [0.944, 5.411, 16.604], [0.618, 3.059, 15.267], [7.435, 3.809, 18.51], [-0.031, 9.152, 16.75], [1.567, 9.388, 14.404], [4.903, 3.881, 18.363], [9.103, 6.792, 15.923]]}, "run_times": ["melt and quench of 2 cells with the learned potential PET-MAD, 64 runs (161 atoms): 2,244 to 7,553 s each on 4 vCPUs (AMD EPYC, Intel Xeon).", "r²SCAN relaxation, 122 runs (161 atoms): 326 to 2,683 s each on 16 vCPUs (AMD EPYC, Intel Xeon).", "HSE06 single point, 2 runs (161 atoms): 611 to 837 s each on 16 vCPUs (AMD EPYC)."]}